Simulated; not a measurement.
{"formula": "Hf6O", "space_group": "R-3", "property": "relaxed structure and formation energy", "method": {"name": "r²SCAN", "program": "dft", "known_error": "On alloys and other crystals with few anions or none in our tests, it missed measured formation enthalpies by 0.05 eV per atom and volumes by 1.5% on average. Its competing phases and elements may have used one too. Put on one zero, their energies agreed within 0.13 meV per atom in nine of ten, but about one magnetic run in fifty ended in another state."}, "notes": ["A learned potential took the relaxation's first steps, and DFT finished it. No distortion of lower symmetry was looked for, except any that an order of spins or orbitals brings, so the crystal may be unstable against one.", "The values with spin–orbit coupling rest on a further run, with no atom moved. All the others leave it out.", "The hull is built from a list of measured and predicted phases of these elements, in the same method. Most of those were relaxed by a learned potential and then loosely by DFT, which in a few left the potential's cell as it was.", "In our tests the cohesive energies of 22 transition metals missed by 0.4 eV per atom on average, and a compound carries its elements' errors in proportion.", "The states at the Fermi level are averaged over about 0.1 eV.", "The formation energy is relative to hcp Hf and O₂ molecules."], "structure": {"cell": {"a": 5.551, "c": 15.281}, "sites": [["Hf", "18f", -0.0003, 0.3311, 0.9137], ["O", "3a", 0, 0, 0]], "relaxed_in": "r²SCAN", "before_relaxation": {"source": "a calculated one from the Open Quantum Materials Database", "space_group": "R-3", "cell": {"a": 5.551, "c": 15.329}, "sites": [["Hf", "18f", 0.0001, 0.3318, 0.9138], ["O", "3a", 0, 0, 0]]}}, "values": {"formation_energy_eV_per_atom": -0.867, "energy_above_hull_meV_per_atom": 0, "cohesive_energy_eV_per_atom": 6.73, "band_gap_eV": 0.0, "states_at_fermi_level_per_eV_per_atom": 0.26, "unenhanced_sommerfeld_coefficient_mJ_per_K2_per_mol_of_atoms": 0.61, "density_g_per_cm3": 13.28, "volume_Å3_per_atom": 19.42, "magnetic_order": "none", "formation_energy_with_spin_orbit_eV_per_atom": -0.866, "band_gap_with_spin_orbit_eV": 0.0, "states_at_fermi_level_with_spin_orbit_per_eV_per_atom": 0.28, "dimensions_of_bonding": 3, "is_polar": false, "nearest_neighbours_Å": {"Hf–O": 2.26}, "neighbours": {"Hf": "1 O at 2.26 Å and 12 Hf at 3.07 to 3.24 Å", "O": "6 Hf at 2.26 Å [OHf₆ octahedron]"}, "lowest_mixture_of_other_formulas": [{"formula": "Hf4O", "space_group": "R-3", "share_of_atoms": 0.714, "formation_energy_eV_per_atom": -1.182, "structure_is_by_analogy": true}, {"formula": "Hf", "share_of_atoms": 0.286}], "energy_above_that_mixture_meV_per_atom": -23}, "notes_on_the_results": {"notes": ["Another structure of this formula, one built by analogy with a form of Ti₆O, in space group P-31c, lies 3 meV per atom above the crystal, which counts as a tie, and has nearly the same volume.", "No lower state came from starting with parallel spins.", "It has no gap, as the valence and conduction bands overlap, by at least 0.53 eV.", "With spin–orbit coupling it has no gap, as the valence and conduction bands overlap by at least 0.36 eV. Without it there is none, as they overlap by at least 0.53 eV. The two overlaps come from different k-points, so a change in them needn't all be the coupling's."]}, "run_times": {"relaxation_and_ground_state": ["The learned potential PET-MAD, first guess at the structure, which DFT may not use (7 atoms): 14 s on 4 vCPUs (Intel Xeon).", "r²SCAN single point, 5 runs (7 atoms): from 7 s (4×4×4 k-mesh, spin-polarised) to 20 s (320 k-points, light settings) on 4 vCPUs, summing to 76 s.", "r²SCAN relaxation (7 atoms, 320 k-points, 5 steps): 9 s on 16 vCPUs (AMD EPYC).", "r²SCAN single point with band energies, 2 runs (7 atoms, 7×7×7 k-mesh): 10 s (bands at 294 k-points) and 26 s (bands at 1,076 k-points) on 16 vCPUs (AMD EPYC).", "r²SCAN single point with band energies, 2 runs (7 atoms, 7×7×7 k-mesh): 16 s (bands at 30 k-points) and 29 s (bands at 52 k-points) on 4 vCPUs.", "r²SCAN single point with density of states (7 atoms, 196 k-points, 1,568-point k-mesh for the density of states): 8 s on 16 vCPUs (AMD EPYC).", "r²SCAN+SOC single point with density of states (7 atoms, 196 k-points, 1,568-point k-mesh for the density of states): 35 s on 16 vCPUs (AMD EPYC).", "r²SCAN+SOC single point with band energies (7 atoms, 196 k-points, bands at 12 k-points): 11 s on 16 vCPUs (AMD EPYC).", "Together these used 35 vCPU-minutes."]}}